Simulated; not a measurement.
{"material": "amorphous SiO₂/largely crystalline HfO₂ with an oxide layer of 75% Lu and 25% Ho", "family": "dipole layers between amorphous silica and largely crystalline hafnia", "design": {"dopant": "Ho", "codopant": "Lu", "share": 75}, "added_cations_1e14_per_cm2": {"Ho": 1.81, "Lu": 5.44}, "method": "Learned potentials made this structure. NEP89 quenched the two films, and PET-MAD relaxed them, and then, with every mass set to 25 u, melted the middle of the stack at 5000 K, held it at 3200 K for 4.5 ps, cooled it to 1400 K in 9 ps and then to 100 K, and relaxed it. r²SCAN in our DFT code at 500 eV (PAW, Γ point, dipole correction) then relaxed it for up to 12 steps, towards 0.12 eV/Å. Atoms tagged 0 stayed where the potentials put them, and those tagged 2 moved as one body. The undoped stacks' and crystalline oxides' values were calculated beforehand in our DFT code, with the same PAW files. A threshold shift is the vacuum step of a blank, which is the same stack with a layer of HfO₂, less this stack's. The learned potential is poor for open 4f shells, so it melted Y in place of Ho, and only the DFT relaxation tells the two apart. There Ho is trivalent, with its 4f electrons held in the core, so their levels are left out of the gap.", "check_against_measurements": "This method missed its check: for six elements, differences between mean shifts were 0.32 V off, where 0.25 was allowed and predicting no change gives 0.44. That supports a large change's direction, and not its size. The other quantities are unchecked. No measured shift was compared for Ho. No measured shift was compared for Lu.", "limits": "There is no silicon channel, gate metal or fixed charge, and the layer was put at the interface by hand. The potentials have no explicit long-range electrostatics. PET-MAD's energies favour large dipoles more than r²SCAN's do, so it probably exaggerates differences between layers. The slab's free faces can set its gap. The melt's height is fixed by an assumed volume for each oxide, which the added thickness mostly repeats.", "note": "This is one small glass. Its step scatters from glass to glass by 0.6 to 1.2 V, depending on the layer, so only the mean of many is a prediction. A state's shares are as our DFT code divides it among the atoms, and another division would give other shares.", "caution": "Some of these results are doubtful; see the notes after them.", "zero_of_the_shifts": "The blank only adds HfO₂ to HfO₂, which should shift nothing, yet its vacuum step lies 0.26 ± 0.05 V from that of the stack with no layer, for an unknown cause. So the zero of these shifts is unsure by about that much, and those from the blank were mostly more negative than the measured ones. This layer's mean shift is negative from the blank and positive from the stack with no layer, so the calculation doesn't show which way it moves a threshold.", "threshold_shift_of_all_cells_V": {"mean": -0.136, "standard_error": 0.077, "cells": 128, "mean_from_the_stack_with_no_layer": 0.129}, "r2SCAN": {"vacuum_step_hafnia_less_silica_eV": -1.554, "slab_gap_eV": 3.787, "highest_filled_state_shares": {"Si": 0.02, "O": 0.93, "Hf": 0.0, "Lu": 0.04, "Ho": 0.01}, "lowest_empty_state_shares": {"Si": 0.0, "O": 0.41, "Hf": 0.59, "Lu": 0.0, "Ho": 0.01}, "threshold_shift_V": 0.181, "largest_force_left_eV_per_angstrom": 1.474, "dopants": {"Ho": {"effective_coordination_number": 4.89, "oxygen_bond_angstrom": 2.254, "share_of_its_oxygens_on_Si": 0.27, "share_of_its_oxygens_on_Hf": 0.64}, "Lu": {"effective_coordination_number": 4.71, "oxygen_bond_angstrom": 2.196, "share_of_its_oxygens_on_Si": 0.45, "share_of_its_oxygens_on_Hf": 0.45}}, "Si_O_Si_bridges": 42, "oxygens_on_one_Si": 12, "O_O_bonds": 0}, "structure_from_the_learned_potentials": {"cell_angstrom": [10.5, 10.5, 29.0], "elements": "Si Si Si O Si O Si O O O O Si Si Si Si O O Si O Si Si O O Si O Si O O Si O O Si O Si O Si Si O Si Si Si O O O O O O O O Si O O O O Si O O O O O O O O O O O O O O O O O O Hf Hf O O O O O O O O O Hf O O O O O O O O Hf O O O Hf O Hf O O Hf O Hf Hf Hf O O O Hf O O Hf Hf O O Hf O O Hf Hf O O O Hf Hf O O Hf Hf O Hf O O O O Hf Hf O O Hf O O O Lu O Lu Ho O O Ho O O O Lu Lu O O Lu O O Lu O", "tags": "10111100011101110101110110100110100001000111000001010100100100000101011121111211211122212221211122121122112222222211222211212111121121211212122111111111111111111111", "positions_angstrom": [[3.338, 5.281, 11.112], [4.583, 10.281, 6.15], [6.08, 7.777, 11.131], [0.688, 1.007, 10.988], [1.652, 10.306, 10.475], [8.264, 4.071, 10.159], [7.96, 3.932, 8.536], [3.571, 0.845, 5.392], [2.392, 4.998, 7.654], [0.503, 1.351, 16.309], [5.999, 6.901, 9.735], [8.763, 8.658, 11.967], [2.43, 1.911, 5.909], [4.162, 10.114, 11.882], [4.952, 2.509, 10.602], [4.875, 8.875, 11.096], [4.439, 0.126, 7.753], [1.593, 4.577, 13.345], [9.932, 1.533, 7.408], [7.765, 3.216, 11.487], [9.609, 0.94, 11.224], [4.031, 6.341, 12.053], [4.771, 2.489, 8.931], [1.208, 10.372, 16.296], [6.514, 2.392, 10.938], [3.667, 1.329, 8.555], [3.136, 6.066, 9.712], [2.744, 3.464, 5.481], [8.448, 7.494, 6.707], [1.647, 6.974, 18.04], [4.703, 10.15, 13.377], [3.612, 7.319, 6.437], [1.93, 4.762, 11.76], [7.721, 10.218, 5.968], [0.664, 5.128, 5.788], [2.115, 6.365, 8.486], [6.062, 6.389, 8.176], [7.384, 4.06, 12.802], [2.249, 4.91, 6.029], [8.604, 1.15, 8.262], [9.87, 1.815, 5.805], [4.28, 3.907, 11.048], [2.725, 0.508, 9.537], [9.569, 7.686, 10.863], [9.361, 3.34, 5.467], [0.924, 1.578, 5.34], [7.606, 2.42, 8.077], [9.434, 7.773, 7.985], [8.337, 8.736, 5.666], [10.302, 7.869, 9.395], [4.711, 6.505, 7.315], [4.4, 1.142, 11.275], [7.852, 10.403, 7.581], [9.357, 10.146, 12.159], [9.651, 4.77, 6.211], [9.295, 4.494, 7.783], [0.702, 6.55, 9.208], [6.132, 10.405, 5.623], [3.072, 6.178, 5.381], [6.486, 6.838, 12.436], [4.128, 8.732, 5.851], [7.008, 7.414, 7.401], [8.808, 6.131, 5.876], [6.715, 4.896, 8.165], [2.352, 7.602, 7.447], [0.741, 9.205, 9.639], [8.712, 0.802, 5.225], [2.547, 9.764, 11.713], [2.51, 1.845, 7.536], [8.892, 0.779, 9.782], [7.361, 8.813, 11.191], [9.003, 2.25, 11.926], [8.6, 1.702, 23.701], [3.04, 6.92, 19.673], [8.224, 0.027, 19.7], [1.932, 8.691, 19.857], [4.215, 7.682, 15.19], [8.57, 3.452, 21.747], [1.621, 3.353, 18.166], [4.426, 1.594, 20.034], [0.916, 8.688, 23.775], [4.49, 8.689, 20.064], [6.834, 10.462, 18.178], [2.527, 10.153, 15.499], [4.725, 5.19, 22.231], [8.604, 8.694, 23.711], [8.567, 10.441, 21.755], [4.306, 6.982, 18.067], [5.844, 3.443, 21.935], [3.354, 1.694, 23.713], [8.573, 6.952, 21.746], [4.385, 3.42, 18.182], [0.6, 6.946, 21.946], [3.03, 3.393, 19.656], [0.793, 5.107, 16.368], [9.651, 5.246, 20.026], [3.356, 8.685, 23.701], [7.314, 6.943, 23.328], [1.927, 5.19, 19.81], [9.98, 5.198, 22.233], [6.923, 3.593, 17.806], [8.857, 7.926, 13.428], [7.309, 3.447, 23.328], [3.321, 6.923, 21.753], [8.258, 6.922, 19.598], [3.092, 10.402, 19.608], [9.98, 8.693, 22.244], [3.315, 10.447, 21.757], [3.316, 3.434, 21.748], [3.354, 5.181, 23.708], [9.981, 1.695, 22.24], [0.914, 1.696, 23.77], [0.911, 5.196, 23.765], [7.312, 10.445, 23.336], [5.744, 8.686, 18.421], [9.539, 7.009, 17.969], [0.592, 3.445, 21.949], [2.065, 10.441, 23.345], [6.165, 8.691, 23.759], [0.594, 10.443, 21.962], [8.257, 3.534, 19.584], [5.598, 5.222, 18.203], [6.159, 5.194, 23.757], [1.906, 1.571, 19.862], [8.601, 5.202, 23.698], [0.475, 5.109, 18.313], [5.637, 1.759, 18.255], [9.659, 1.711, 20.124], [7.126, 1.837, 19.729], [2.064, 6.937, 23.338], [0.411, 8.581, 18.413], [4.444, 5.225, 20.027], [4.724, 1.695, 22.237], [9.687, 8.714, 20.033], [6.162, 1.7, 23.76], [6.892, 7.004, 17.908], [9.387, 0.164, 18.083], [4.732, 8.689, 22.235], [0.398, 1.724, 18.468], [5.84, 10.444, 21.951], [8.56, 2.413, 15.387], [2.064, 3.441, 23.336], [5.846, 6.94, 21.937], [5.136, 5.099, 16.133], [0.019, 5.073, 13.618], [0.028, 3.342, 15.323], [7.866, 5.665, 15.063], [4.578, 9.756, 15.32], [2.922, 6.201, 16.177], [2.774, 5.378, 14.21], [7.16, 8.669, 19.874], [8.455, 7.577, 15.869], [0.122, 9.101, 16.331], [4.364, 10.32, 17.97], [6.033, 1.586, 16.239], [4.94, 6.242, 13.844], [8.59, 5.801, 13.062], [9.636, 3.417, 18.094], [7.112, 5.228, 19.735], [6.898, 3.673, 15.572], [1.552, 10.356, 17.995], [1.518, 3.084, 13.942], [7.95, 0.548, 16.291], [6.982, 9.152, 15.886]]}, "structure_after_r2SCAN": {"cell_angstrom": [10.5, 10.5, 29.0], "elements": "Si Si Si O Si O Si O O O O Si Si Si Si O O Si O Si Si O O Si O Si O O Si O O Si O Si O Si Si O Si Si Si O O O O O O O O Si O O O O Si O O O O O O O O O O O O O O O O O O Hf Hf O O O O O O O O O Hf O O O O O O O O Hf O O O Hf O Hf O O Hf O Hf Hf Hf O O O Hf O O Hf Hf O O Hf O O Hf Hf O O O Hf Hf O O Hf Hf O Hf O O O O Hf Hf O O Hf O O O Lu O Lu Ho O O Ho O O O Lu Lu O O Lu O O Lu O", "tags": "10111100011101110101110110100110100001000111000001010100100100000101011121111211211122212221211122121122112222222211222211212111121121211212122111111111111111111111", "positions_angstrom": [[3.383, 5.371, 11.084], [4.583, 10.281, 6.15], [6.047, 8.03, 10.931], [0.69, 1.119, 10.937], [1.584, 10.36, 10.428], [8.245, 4.098, 10.145], [7.96, 3.932, 8.536], [3.571, 0.845, 5.392], [2.392, 4.998, 7.654], [-0.157, 1.813, 15.766], [6.023, 6.961, 9.703], [8.676, 8.85, 11.801], [2.43, 1.911, 5.909], [4.056, 10.14, 11.724], [4.918, 2.556, 10.599], [4.803, 9.057, 10.777], [4.439, 0.126, 7.753], [1.362, 5.111, 13.143], [9.932, 1.533, 7.408], [7.692, 3.259, 11.438], [9.614, 1.078, 11.205], [4.085, 6.431, 12.01], [4.771, 2.489, 8.931], [0.597, 10.868, 15.664], [6.485, 2.353, 10.92], [3.667, 1.329, 8.555], [3.199, 6.13, 9.661], [2.744, 3.464, 5.481], [8.448, 7.494, 6.707], [1.175, 7.561, 17.572], [4.566, 9.857, 13.221], [3.612, 7.319, 6.437], [1.919, 4.918, 11.636], [7.721, 10.218, 5.968], [0.664, 5.128, 5.788], [2.115, 6.365, 8.486], [6.062, 6.389, 8.176], [7.178, 4.214, 12.604], [2.249, 4.91, 6.029], [8.604, 1.15, 8.262], [9.87, 1.815, 5.805], [4.274, 3.96, 11.011], [2.744, 0.513, 9.553], [9.455, 7.779, 10.784], [9.361, 3.34, 5.467], [0.924, 1.578, 5.34], [7.606, 2.42, 8.077], [9.434, 7.773, 7.985], [8.337, 8.736, 5.666], [10.29, 7.904, 9.366], [4.711, 6.505, 7.315], [4.314, 1.238, 11.38], [7.852, 10.403, 7.581], [9.347, 10.28, 12.114], [9.651, 4.77, 6.211], [9.295, 4.494, 7.783], [0.727, 6.606, 9.253], [6.132, 10.405, 5.623], [3.072, 6.178, 5.381], [6.365, 7.279, 12.344], [4.128, 8.732, 5.851], [7.008, 7.414, 7.401], [8.808, 6.131, 5.876], [6.715, 4.896, 8.165], [2.352, 7.602, 7.447], [0.667, 9.279, 9.603], [8.712, 0.802, 5.225], [2.45, 9.764, 11.66], [2.51, 1.845, 7.536], [8.887, 0.862, 9.79], [7.323, 9.084, 10.939], [8.959, 2.356, 11.936], [8.057, 2.19, 23.105], [2.596, 7.484, 19.114], [7.686, 0.472, 19.12], [1.391, 9.279, 19.316], [3.708, 8.497, 15.312], [8.027, 3.94, 21.15], [1.117, 3.89, 17.562], [3.949, 2.091, 19.378], [0.372, 9.176, 23.178], [3.949, 9.2, 19.479], [6.352, 11.016, 17.561], [1.798, 10.809, 14.677], [4.181, 5.678, 21.634], [8.06, 9.182, 23.114], [8.024, 10.929, 21.158], [3.918, 7.369, 17.586], [5.301, 3.931, 21.338], [2.811, 2.182, 23.116], [8.03, 7.44, 21.149], [3.88, 3.937, 17.506], [0.057, 7.434, 21.349], [2.555, 3.904, 19.029], [0.191, 5.861, 15.875], [9.143, 5.707, 19.473], [2.812, 9.173, 23.105], [6.771, 7.431, 22.731], [1.47, 5.705, 19.235], [9.437, 5.686, 21.636], [6.423, 3.979, 17.204], [8.678, 8.118, 13.241], [6.765, 3.935, 22.731], [2.778, 7.411, 21.156], [7.735, 7.378, 19.038], [2.662, 10.871, 18.976], [9.437, 9.181, 21.647], [2.771, 10.935, 21.16], [2.772, 3.922, 21.151], [2.81, 5.669, 23.111], [9.437, 2.183, 21.643], [0.37, 2.184, 23.173], [0.367, 5.684, 23.168], [6.768, 10.933, 22.739], [5.393, 9.079, 17.43], [9.123, 7.513, 17.523], [0.049, 3.933, 21.352], [1.522, 10.929, 22.748], [5.621, 9.179, 23.162], [0.05, 10.931, 21.365], [7.772, 3.975, 18.975], [5.166, 5.661, 17.636], [5.616, 5.682, 23.16], [1.436, 2.048, 19.214], [8.057, 5.69, 23.101], [-0.014, 5.66, 17.828], [5.172, 2.265, 17.629], [9.157, 2.229, 19.506], [6.625, 2.307, 19.157], [1.52, 7.425, 22.741], [-0.114, 9.174, 17.92], [3.955, 5.649, 19.466], [4.18, 2.183, 21.64], [9.129, 9.194, 19.512], [5.618, 2.188, 23.164], [6.517, 7.298, 17.28], [8.97, 0.507, 17.601], [4.188, 9.177, 21.638], [-0.075, 2.231, 17.868], [5.296, 10.932, 21.354], [8.043, 2.774, 14.904], [1.521, 3.929, 22.739], [5.303, 7.428, 21.34], [4.909, 5.752, 15.459], [-0.271, 5.365, 13.061], [-0.561, 3.985, 14.931], [7.813, 5.785, 14.678], [3.829, 10.583, 14.96], [2.37, 6.834, 15.803], [2.238, 6.34, 13.802], [6.626, 9.108, 19.082], [8.234, 7.783, 15.447], [-0.421, 9.553, 15.756], [3.89, 10.753, 17.274], [5.449, 1.936, 15.555], [4.627, 7.273, 13.699], [8.314, 6.053, 12.625], [9.16, 3.941, 17.468], [6.615, 5.642, 19.165], [6.442, 4.092, 14.866], [1.116, 10.846, 17.301], [1.351, 3.805, 14.052], [7.519, 0.897, 15.728], [6.651, 9.35, 15.649]]}, "notes_on_the_results": {"known_limit": "Where our DFT code holds a lanthanide's 4f shell in the core, it uses pslibrary's PAW files with an added f projector. That projector was set by agreement with VASP, so a repeat in VASP isn't wholly independent. "}, "run_times": ["melt and quench of 2 cells with the learned potential PET-MAD, 64 runs (164 atoms): 2,231 to 6,120 s each on 4 vCPUs (AMD EPYC, Intel Xeon).", "r²SCAN relaxation in our DFT code, 128 runs (164 atoms): 119 to 1,340 s each on 16 vCPUs (AMD EPYC, Intel Xeon).", "HSE06 single point in our DFT code, 4 runs (164 atoms): 562 to 1,025 s each on 16 vCPUs (AMD EPYC, Intel Xeon)."]}